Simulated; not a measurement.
{"formula": "LaAuOTe", "space_group": "Cmme", "property": "Bader charges", "method": {"name": "r²SCAN, with Bader's analysis of the density", "program": "our DFT code", "known_error": "In our tests on over 100 crystals, our DFT code's and VASP's mean charges of an element differed by 0.01 e in the median, and by about 0.3 e at most, in perchlorates, where our DFT code's match a calculation with all the electrons."}, "notes": ["A Bader charge is not an oxidation state: in a salt it's usually smaller, and in an alloy it also counts how the atoms share the space.", "Our own script averages the atoms' charges, and gives any maximum of the density on a bond between two like atoms of a non-metal or metalloid to those atoms.", "The values leave out spin–orbit coupling.", "The remaining notes are on the crystal's structure and ground state.", "With spin–orbit coupling a gap in r²SCAN is usually too narrow, so it needn't be nearer the real one than the gap without."], "caution": "The crystal's structure or ground state is in some doubt; see the notes after the results.", "structure": {"cell": {"a": 5.969, "b": 6.017, "c": 10.331}, "sites": [["La", "4g", 0, 0.25, 0.3872], ["Au", "4e", 0.25, 0.25, 0], ["O", "4b", 0.25, 0, 0.5], ["Te", "4g", 0, 0.25, 0.7881]], "relaxed_in": "r²SCAN", "starting_structure": "a calculated one from the Open Quantum Materials Database"}, "values": {"mean_charges_e": {"La": 2.02, "Au": -0.1, "O": -1.36, "Te": -0.56}, "mean_basin_volumes_Å3": {"La": 20.3, "Au": 24.0, "O": 13.8, "Te": 34.7}}, "ground_state": {"method": "r²SCAN", "program": "our DFT code", "energy_above_hull_meV_per_atom": 51, "magnetic_order": "none"}, "notes_on_the_results": {"notes": ["The remaining notes are on the crystal's structure and ground state.", "Without spin–orbit coupling, a narrow gap in r²SCAN of a compound of Sb, Te, Hg or Tl can be too wide as well as too narrow."]}, "run_times": {"this_property": ["Our DFT code, r²SCAN single point with Bader charges (8 atoms, 196 k-points): 17 s on 4 vCPUs (AMD EPYC)."]}}